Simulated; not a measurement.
{"formula": "Ca3Al2Si3O12", "space_group": "Ia-3d", "property": "the elastic constants, and the bulk, shear and Young's moduli, in a hybrid", "method": {"name": "small strains in a hybrid, starting from the crystal as relaxed in HSEsol", "program": "dft", "run_in": "HSEsol", "as_run": ["The DFT code strained the relaxed crystal in HSEsol. Its stresses are corrected for a coarse k-mesh by runs of r²SCAN."], "in_general": "The crystal is strained slightly along each independent direction, in the hybrid that relaxed it and its own magnetic order. Each cell's atoms are relaxed on a coarse k-mesh, and r²SCAN's change of stress on a fine one corrects for that, except in a magnetic or correlated insulator, or where a strain nearly closes r²SCAN's gap. The moduli are Hill's means at 0 K. The DFT code relaxes the crystal and each strained cell's atoms, and gives the stresses. Our own scripts combine them and fit the constants."}, "notes": ["The DFT code strained the relaxed crystal in HSEsol. Its stresses are corrected for a coarse k-mesh by runs of r²SCAN."], "values": {"bulk_modulus_in_GPa": 176, "shear_modulus_in_GPa": 111, "Young's_modulus_in_GPa": 275}, "structure": {"cell": {"a": 11.764}, "sites": [["Ca", "24c", 0.125, 0, 0.25], ["Al", "16a", 0, 0, 0], ["Si", "24d", 0.375, 0, 0.25], ["O", "96h", 0.0381, 0.0455, 0.6511]], "relaxed_in": "HSEsol", "starting_structure": "a measured one from the Crystallography Open Database"}, "notes_on_the_results": {"notes": ["Elastic constants in GPa (atoms relaxed under strains of about 1%): C₁₁ = 334, C₁₂ = 96.4, C₄₄ = 106.", "A polycrystal, by Hill's mean: bulk modulus 176 GPa, shear modulus 111 GPa, Young's modulus 275 GPa, Poisson's ratio 0.24.", "Held at the hybrid's lattice and not its own, and with its atoms relaxed, r²SCAN gives a bulk modulus of 187 GPa and a shear modulus of 114 GPa."]}, "run_times": {"this_calculation": ["r²SCAN relaxation in a fixed cell for the elastic constants, 3 runs (80 atoms, 3×3×3 k-mesh): from 18 s (4 steps) to 33 s (5 steps) on 16 vCPUs (AMD EPYC), summing to 84 s.", "HSEsol relaxation in a fixed cell for the elastic constants, 2 runs (80 atoms, 2 k-points, 3 steps): 4.4 to 7.9 min each on 16 vCPUs.", "r²SCAN single point for the elastic constants, 2 runs (80 atoms, 2 k-points): 16 to 18 s each on 4 vCPUs (Intel Xeon).", "r²SCAN single point for the elastic constants, 2 runs (80 atoms, 3×3×3 k-mesh): 12 s each on 16 vCPUs (AMD EPYC).", "Together these used 3.8 vCPU-hours."]}}